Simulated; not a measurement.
{"formula": "Mg4ZnIn3", "space_group": "P4/mmm", "property": "relaxed structure and formation energy", "method": {"name": "r²SCAN", "program": "dft", "known_error": "On alloys and other crystals with few anions or none in our tests, it missed measured formation enthalpies by 0.05 eV per atom and volumes by 1.5% on average. Its competing phases and elements may have used any of our builds. Put on one zero, their energies agreed within 0.13 meV per atom in nine of ten, but about one magnetic run in fifty ended in another state."}, "notes": ["A learned potential took the relaxation's first steps, and DFT finished it. No distortion of lower symmetry was looked for, except any that an order of spins or orbitals brings, so the crystal may be unstable against one.", "The hull is built from a list of measured and predicted phases of these elements, in the same method. Most of those were relaxed by a learned potential and then loosely by DFT, which in a few left the potential's cell as it was.", "The states at the Fermi level are averaged over about 0.1 eV.", "A label such as Mg1 counts that element's sites, in the structure's order.", "The formation energy is relative to hcp Mg, hcp Zn and tetragonal In.", "Our list of phases has no other structure of this formula, so none was compared."], "values": {"formation_energy_eV_per_atom": -0.111, "energy_above_hull_meV_per_atom": 29, "cohesive_energy_eV_per_atom": 2.05, "band_gap_eV": 0.0, "states_at_fermi_level_per_eV_per_atom": 0.34, "unenhanced_sommerfeld_coefficient_mJ_per_K2_per_mol_of_atoms": 0.8, "density_g_per_cm3": 4.92, "volume_Å3_per_atom": 21.4, "magnetic_order": "none", "dimensions_of_bonding": 3, "is_polar": false, "nearest_neighbours_Å": {"Mg–Zn": 2.85, "Mg–In": 3.16}, "neighbours": {"Mg1": "4 Zn at 2.85 Å, 4 Mg at 3.17 Å and 4 In at 3.20 Å", "Mg2": "8 In at 3.16 Å and 4 Mg at 3.17 Å [cuboctahedron]", "Zn": "8 Mg at 2.85 Å and 4 Zn at 3.17 Å [distorted cuboctahedron]", "In1": "8 Mg at 3.16 Å and 4 In at 3.17 Å [cuboctahedron]", "In2": "8 Mg (4 at 3.16 and 4 at 3.20 Å) and 4 In at 3.17 Å [cuboctahedron]"}, "lowest_mixture_of_other_formulas": [{"formula": "MgIn", "space_group": "P4/mmm", "share_of_atoms": 0.625, "formation_energy_eV_per_atom": -0.136, "structure_is_from": "the Materials Project"}, {"formula": "Mg2In", "space_group": "P-62m", "share_of_atoms": 0.188, "formation_energy_eV_per_atom": -0.13, "structure_is_from": "the Materials Project"}, {"formula": "MgZn2", "space_group": "P6_3/mmc", "share_of_atoms": 0.188, "formation_energy_eV_per_atom": -0.165, "structure_is_from": "the Materials Project"}], "energy_above_that_mixture_meV_per_atom": 29}, "structure": {"cell": {"a": 3.174, "c": 17}, "sites": [["Mg", "2g", 0, 0, 0.1036], ["Mg", "2g", 0, 0, 0.3688], ["Zn", "1c", 0.5, 0.5, 0], ["In", "1d", 0.5, 0.5, 0.5], ["In", "2h", 0.5, 0.5, 0.2378]], "relaxed_in": "r²SCAN", "before_relaxation": {"source": "a calculated one from the Alexandria database", "space_group": "P4/mmm", "cell": {"a": 3.217, "c": 17.042}, "sites": [["Mg", "2g", 0, 0, 0.1034], ["Mg", "2g", 0, 0, 0.3688], ["Zn", "1c", 0.5, 0.5, 0], ["In", "1d", 0.5, 0.5, 0.5], ["In", "2h", 0.5, 0.5, 0.237]]}}, "notes_on_the_results": {"notes": ["The relaxed crystal is itself among the listed phases, one from Alexandria.", "No moments survive from a start with parallel spins."]}, "run_times": {"relaxation_and_ground_state": ["The learned potential PET-MAD, first guess at the structure, which DFT may not use (8 atoms): 20 s on 4 vCPUs (AMD EPYC).", "r²SCAN single point, 4 runs (8 atoms): from 7 s (196 k-points, light settings) to 11 s (196 k-points, spin-polarised, light settings) on 4 vCPUs (AMD EPYC), summing to 37 s.", "r²SCAN relaxation (8 atoms, 256 k-points, 7 steps): 18 s on 4 vCPUs (AMD EPYC).", "r²SCAN relaxation (8 atoms, 484 k-points, 4 steps): 8 s on 16 vCPUs (AMD EPYC).", "r²SCAN single point with band energies (8 atoms, 288 k-points, bands at 162 k-points): 8 s on 16 vCPUs (AMD EPYC).", "Together these used 9.3 vCPU-minutes."]}}